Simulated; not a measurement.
{"formula": "Fe2Ti3W(PO4)6", "space_group": "P1", "property": "refractive index and optical absorption", "method": {"name": "r²SCAN+U by independent particles, moved to HSE06's gap, without excitons, local fields, phonons or spin–orbit coupling", "program": "dft", "known_error": "We have no test on magnets, and in our tests on 54 other crystals with direct gaps over 1.2 eV, it missed the refractive index measured below the gap by 3% on average."}, "notes": ["In a magnet one shift for all transitions is crude, and those within an ion's own shell, which colour many such crystals, are missing. If p, d or f levels of W form a band edge, spin–orbit coupling mixes them, which can brighten a weak or forbidden transition, though not one that parity forbids, and can shrink the spread between polarisations.", "Spin–orbit coupling, which is left out, may change the gap and this spectrum.", "The onsets share the error of HSE06's gap. In our tests on 44 magnetic insulators of 3d metals, HSE06 missed the measured gap, mostly an edge of absorption, by 0.7 eV on average, and was usually too wide.", "Coordinates of k are in the reciprocal axes of the conventional cell.", "The remaining notes are on the crystal's structure and ground state.", "The gap in r²SCAN+U may be too narrow, but a U on Mo or W can also open a gap in a crystal that is really a metal.", "The magnetic orders were compared without spin–orbit coupling, which is strong on W, and can change which is lowest.", "r²SCAN+U can choose the wrong magnetic order, or give one to a crystal that really has none.", "With a U, an order of the d orbitals can distort a crystal far more than it really does."], "caution": "Some of these results are doubtful; see the notes after them.", "structure": {"cell": {"a": 8.489, "b": 8.571, "c": 8.576, "alpha": 60.68, "beta": 60.95, "gamma": 60.83}, "sites": [["Fe", "1a", 0, 0, 0], ["Fe", "1a", 0.496, 0.4954, 0.497], ["Ti", "1a", 0.1392, 0.1398, 0.1394], ["Ti", "1a", 0.3519, 0.3488, 0.3505], ["Ti", "1a", 0.6425, 0.6435, 0.6447], ["W", "1a", 0.8591, 0.8575, 0.86], ["P", "1a", 0.0479, 0.4542, 0.7437], ["P", "1a", 0.2532, 0.9496, 0.5371], ["P", "1a", 0.4513, 0.7436, 0.045], ["P", "1a", 0.5388, 0.2518, 0.9516], ["P", "1a", 0.7455, 0.0441, 0.4535], ["P", "1a", 0.9478, 0.5341, 0.2549], ["O", "1a", 0.0233, 0.6092, 0.7971], ["O", "1a", 0.0516, 0.264, 0.9047], ["O", "1a", 0.0988, 0.9475, 0.7312], ["O", "1a", 0.1063, 0.4744, 0.3315], ["O", "1a", 0.185, 0.9839, 0.3867], ["O", "1a", 0.2441, 0.4264, 0.5836], ["O", "1a", 0.259, 0.9052, 0.0487], ["O", "1a", 0.329, 0.107, 0.4797], ["O", "1a", 0.3898, 0.181, 0.9851], ["O", "1a", 0.4128, 0.754, 0.5606], ["O", "1a", 0.4231, 0.5827, 0.2379], ["O", "1a", 0.4801, 0.3252, 0.1099], ["O", "1a", 0.507, 0.6789, 0.8803], ["O", "1a", 0.5588, 0.4125, 0.7584], ["O", "1a", 0.5853, 0.2392, 0.4235], ["O", "1a", 0.6063, 0.7982, 0.0222], ["O", "1a", 0.6791, 0.8798, 0.5076], ["O", "1a", 0.7359, 0.097, 0.9497], ["O", "1a", 0.7513, 0.5546, 0.4145], ["O", "1a", 0.7995, 0.0191, 0.6088], ["O", "1a", 0.8831, 0.5086, 0.6765], ["O", "1a", 0.9061, 0.0496, 0.2629], ["O", "1a", 0.9469, 0.7285, 0.1009], ["O", "1a", 0.9818, 0.3856, 0.1852]], "relaxed_in": "r²SCAN+U (U = 2.5 eV on Fe, 1.4 eV on Ti and 3 eV on W)", "starting_structure": "a calculated one from the Materials Project"}, "values": {"refractive_index_at_long_wavelengths": 1.95, "electronic_permittivity": 3.79, "refractive_index_at_589_nm": 1.84, "refractive_index_at_589_nm_by_polarisation": {"at 35° from c": 1.75, "at 57° from a": 1.87, "at 54° from b": 1.89}, "birefringence_at_long_wavelengths": 0.232, "birefringence_at_589_nm": 0.136, "abbe_number": null, "onset_of_direct_absorption_at_1_per_μm_eV": 1.07, "onset_above_band_gap_eV": 0.02, "onset_of_direct_absorption_at_10_per_μm_eV": 3.98, "direct_absorption_at_589_nm_per_μm": 0.91, "efficiency_of_an_ideal_solar_cell_0.5_μm_thick_by_direct_absorption_percent": 23.5}, "ground_state": {"method": "r²SCAN+U", "program": "dft", "energy_above_hull_meV_per_atom": 22, "magnetic_order": "ferrimagnetic", "kind_of_order_is_decided_in_this_method": false}, "notes_on_the_results": {"notes": ["Every transition is moved up by 0.17 eV, which makes the least direct gap 1.05 eV, as in HSE06. That is also its band gap.", "The transition across r²SCAN+U's least direct gap, at the zone-boundary point k = (0.5, 0.5, 0.5), is weak: its Kane energy 2|p|²/m is 0.01 eV, as a mean over polarisations. No transition at that point up to 3.0 eV higher has a mean Kane energy of 1 eV.", "Some polarisation reaches 1 per μm at 1.05 eV, and at 1.38 eV all of them do, a spread of 0.34 eV. The first polarisation lies at 35° from c and the last at 43° from b, 79° apart. In between, the strongest absorption falls back to 1.2 per μm, at 1.34 eV.", "Up to 8 eV, the mean ε₂, smoothed by 0.1 eV, has 7 peaks, of which the lowest in energy and the most prominent are 1.1 at 1.5 eV, 2.4 at 4.4 eV, 1.7 at 6.2 eV and 2.2 at 7.5 eV.", "Light of 589 nm lies above the direct gap, so the index there is the real part of a complex one, which we haven't tested and which can change fast with the wavelength. The mean index rises by 0.1291 from 656 to 486 nm, for an Abbe number of 6.5, which doesn't count, since the crystal absorbs at or near those wavelengths.", "Sunlight (AM1.5G) offers 45.9 mA/cm² above the band gap of 1.05 eV, of which a film 500 nm thick on a mirror, with no reflection at its front, absorbs 34.2. With only the radiative loss of a perfect absorber with that gap, a film's efficiency would be 23.5%.", "HSE06 can hold up moments and open a false gap in a compound of a 4d or 5d metal that is really a metal, as many ruthenates and molybdates are.", "The remaining notes are on the crystal's structure and ground state.", "The crystal's structure is within 0.1 Å of space group R3.", "The crystal's relaxation began in space group R3 with 36 atoms in the primitive cell, and didn't keep that symmetry.", "The lowest calculated mixture of competing phases rests on the fitted energy of W, with which that metal's compounds are usually off by 0.1 eV for each of its atoms, and seldom by over 0.3. Alloys and other metal-rich compounds of W are left out in r²SCAN+U, and one of them might lower the mixture.", "The magnetic order is undecided, since the lowest states are too close to rank with confidence."]}, "run_times": {"this_property": ["HSE06 single point with band energies, 2 runs (36 atoms, 3×3×3 k-mesh, bands at 7 k-points, spin-polarised): 2.4 to 3.5 min each on 32 vCPUs (AMD EPYC).", "PBEsol+U single point, 2 runs (36 atoms, 8 k-points, spin-polarised): 24 to 51 s each on 4 vCPUs (AMD EPYC).", "PBEsol+U search for the lowest filling of the orbitals (36 atoms, 8 k-points, spin-polarised, light settings): 5.7 min on 4 vCPUs (AMD EPYC).", "r²SCAN+U single point with independent-particle optics (36 atoms, 144 k-points, 36-point k-mesh for the optics, 260 bands, k·p interpolation between the k-points, spin-polarised): 4.6 min on 16 vCPUs (AMD EPYC).", "r²SCAN+U single point with independent-particle optics (36 atoms, 144 k-points, 1 k-point for the optics, 75 empty bands, spin-polarised): 14 min on 16 vCPUs (AMD EPYC).", "Together these used 8.6 vCPU-hours."]}}